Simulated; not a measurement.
{"formula": "BiFeO3", "space_group": "R3c", "property": "relaxed structure and ground state", "method": {"name": "vdW-DF3-opt2", "program": "VASP 6.6.1", "in_general": "The crystal is relaxed with density functional theory in VASP, a plane-wave PAW code, using vdW-DF3-opt2, a nonlocal van der Waals functional, with spin. DFT starts from a learned potential's guess (PET-MAD or PET-OMat) where that lies near the starting structure, and from the starting structure too where the guess goes far. A few collinear magnetic orders are tried wherever a moment survives, and the relaxation keeps the starting symmetry unless such an order lowers it. All this is at 0 K, for perfectly ordered crystals, without zero-point energy, spin–orbit coupling or a Hubbard U. VASP gives the energies, forces and stresses, and our own optimiser moves the atoms and the cell, with the stress corrected for the finite cutoff.", "caveats": ["Spin–orbit coupling, which is left out, may narrow or close this gap. In our tests on 266 insulators with bismuth, pooled over methods from PBE and r²SCAN to hybrids and G₀W₀, it took 0.45 eV off the gap in the median, and up to 1.7.", "This functional's exchange is a GGA's, which makes a magnetic insulator's gap far too narrow, or closes it. In our test rev-vdW-DF2 gave NiCl₂ 1.0 eV, where HSE06 gave 4.2."]}, "notes": ["This functional's exchange is a GGA's, which makes a magnetic insulator's gap far too narrow, or closes it. In our test rev-vdW-DF2 gave NiCl₂ 1.0 eV, where HSE06 gave 4.2."], "structure": {"cell": {"a": 5.578, "c": 13.72}, "sites": [["Bi", "6a", 0, 0, 0], ["Fe", "6a", 0, 0, 0.2275], ["O", "18b", 0.1019, 0.3502, 0.2906]], "relaxed_in": "vdW-DF3-opt2", "starting_structure": "a measured one from the Crystallography Open Database", "before_relaxation": {"space_group": "R3c", "cell": {"a": 5.579, "c": 13.869}, "sites": [["Bi", "6a", 0, 0, 0], ["Fe", "6a", 0, 0, 0.2202], ["O", "18b", 0.1136, 0.3514, 0.2852]]}}, "values": {"volume_Å3_per_atom": 12.32, "density_g_per_cm3": 8.43, "formation_energy_eV_per_atom": -1.394, "band_gap_eV": 0.88, "least_direct_gap_eV": 0.9, "magnetic_order": "antiferromagnetic", "net_spin_moment_μB_per_formula_unit": 0.0, "largest_atomic_spin_moment_μB": 3.43}, "measured": ["Measured at 298 K: a = 5.579 Å and c = 13.869 Å (Palewicz et al., Acta Crystallographica B, 2007; COD 2102909). The relaxed volume is 1.1% smaller. In the measured cell, the relaxed fractional coordinates put every atom within 0.07 Å of its measured place."], "notes_on_the_results": {"notes": ["Relaxed BiFeO₃: space group R3c, 10 atoms in the primitive cell, 12.32 Å³ per atom, 8.43 g/cm³", "Neighbours: Bi has 6 O (3 at 2.32 and 3 at 2.45 Å). Fe has 6 O (3 at 1.94 and 3 at 2.13 Å) [FeO₆ octahedron, angles 80 to 102°]. O has 2 Fe at 1.94 and 2.13 Å and 2 Bi at 2.32 and 2.45 Å. The shortest Bi–Fe distance is 3.12 Å, Bi–Bi 3.95 Å and Fe–Fe 3.95 Å.", "Formation energy: −1.394 eV per atom, from rhombohedral Bi (space group R-3m), ferromagnetic bcc Fe (space group Im-3m) and O₂ molecules.", "Magnetism: antiferromagnetic, with no net moment. Spins are opposed in all of the Fe–Fe pairs at 3.95 Å and in none at 5.58 Å. The spins form alternating (001) layers, 2.3 Å apart. The pairs that O bridges at over 140° are Fe–O–Fe at 3.95 Å (152°), all opposed. The moments within atomic spheres, whose radii are about 0.4 of each atom's shortest bond and so grow with it, are Fe ±3.43, O ±0.07 μB.", "This is the lowest state found from 22 collinear starts. On one structure close to the final one, rougher runs with fewer k-points give the states these energies in meV per Fe, by the share of Fe–Fe pairs that are opposed: this order (all at 3.95 Å), −376; 2/3 at 3.95 Å, −261; half at 3.95 Å, −194; 1/3 at 3.95 Å, −147; parallel, 0. With each relaxed and with the full k-points, this state lies 270 meV per Fe below parallel spins. In the list, the states at −147 and 0 are metals.", "The starting symmetry leaves electrons in a partly filled degenerate level, so strains that split it were tried too, and led to this state. Parallel spins weren't found with it split alike, so the difference between the two isn't a coupling of spins alone, and isn't counted as one.", "Band gap (vdW-DF3-opt2): 0.88 eV, indirect, from a point near k = (0.01, 0.02, 1.22) to the zone-boundary point k = (0, 0, 1.5). At their nearest, the two edges' k-points lie 0.13 Å⁻¹ apart. The least direct gap is 0.90 eV, at a point near k = (0, 0, 1.29). Spin–orbit coupling, which is left out, may narrow or close this gap. In our tests on 266 insulators with bismuth, pooled over methods from PBE and r²SCAN to hybrids and G₀W₀, it took 0.45 eV off the gap in the median, and up to 1.7. Here k is in the reciprocal axes of the conventional cell."]}, "run_times": {"this_calculation": ["VASP, vdW-DF3-opt2 single point, 21 runs (10 atoms): from 43 s (5×5×5 k-mesh, light settings) to 4.0 min (7×7×7 k-mesh, spin-polarised) on 16 vCPUs, summing to 36 min.", "VASP, vdW-DF3-opt2 single point, 10 runs (20 atoms, spin-polarised, light settings): from 2.5 min to 6.1 min (both of those: 64 k-points) on 32 vCPUs, summing to 35 min.", "The learned potential PET-OMat, finite-difference Hessian to precondition DFT's relaxation, 4 runs (10 atoms): 8 to 10 s each on 4 vCPUs (AMD EPYC), summing to 36 s.", "VASP, vdW-DF3-opt2 relaxation, 4 runs (10 atoms, spin-polarised): from 5.3 min (108 k-points, 5 steps) to 18 min (75 k-points, 9 steps) on 16 vCPUs, summing to 46 min.", "VASP, vdW-DF3-opt2 single point with band energies (10 atoms, 162 k-points, bands at 569 k-points, spin-polarised): 25 min on 16 vCPUs (Intel Xeon).", "Together these used 47 vCPU-hours."]}}